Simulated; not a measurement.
{"material": "I4/mcm W₅Si₃(110) on P4/mbm Hf₃Si₂(100)", "family": "joints between two conductors", "design": {"substrate": "Hf3Si2", "film": "W5Si3", "fit": 1}, "method": "One abrupt interface between two stoichiometric slabs in vacuum, at 0 K, with the film strained to the substrate. Indices are on the axes of each space group's standard setting. Each crystal was relaxed beforehand in r²SCAN+rVV10 in VASP. The learned potential PET-MAD ranked its faces and endings, and with D3 chose the arrangement, and but for magnetic metals and some other magnets set the film's thinning and inner displacements and each slab's far face, which DFT holds as they are. r²SCAN+rVV10 in our DFT code (PAW, 480 eV, dipole correction) relaxed up to 6 Å on each side of the interface, and the same atoms of each slab alone, for up to three pairs of endings. The values are those of the pair with the highest work of separation less the cost of its two cuts, which is the potential's less what the bare slabs gain in DFT.", "check_against_measurements": {"summary": "The works were compared with published values for 30 pairs. The 6 pairs of solid elements, whose values rest on estimated surface energies, were 0.27 J/m² off (root mean square), but the 24 of a metal on a carbide, nitride or boride, mostly measured as liquid drops and then raised by 28% (the median by which the solid metals' calculated surface energies exceed their liquids' measured surface tensions), were 1.3 J/m² too high on average, and their differences hardly beat predicting none (1.15 against 1.26 J/m²). The work functions of 41 faces, nearly all of elements, were 0.31 eV off, and 0.11 eV too low on average. Works between other compounds, and the distance, are unchecked. About a fifth of the library was added after this comparison: most of its magnets, ordered alloys and semimetals, every crystal of over 24 atoms, and those with Pr, Nd or a noble gas.", "properties": {"work of separation": {"bar": "missed, with an error in a change of 1.18 J/m², against a bar of 0.45 and 1.44 for predicting no change", "least_change_taken_as_resolved": "1.45 J/m²"}, "contact potential": {"bar": "missed, with an error in a change of 0.41 eV, against a bar of 0.30 and 0.82 for predicting no change", "least_change_taken_as_resolved": "0.45 eV"}}}, "warnings": ["Nothing tests how far the two crystals would react in time, or whether this interface could be grown. Other faces, endings or oxygen contents can give very different values."], "substrate": {"formula": "Hf3Si2", "space_group": "P4/mbm", "lattice_lengths_A": [6.986, 6.986, 3.644], "face": "(100)", "cells_in_the_ending": 1, "outer_planes_before_relaxing": "Hf, Si at 0.9 Å, Hf at 1.2 Å, Hf at 2.3 Å", "on_the_relaxed_bare_face": "each element's outermost atom lies at a depth of 0.0 Å for Hf and 0.7 Å for Si", "bare_work_function_eV": 3.46}, "film": {"formula": "W5Si3", "space_group": "I4/mcm", "lattice_lengths_A": [9.595, 9.595, 4.925], "face": "(110)", "cells_in_the_ending": 1, "outer_planes_before_relaxing": "W₂Si, W₂ at 1.0 Å, W₂Si₂ at 2.4 Å", "on_the_relaxed_bare_face": "each element's outermost atom lies at a depth of 0.0 Å for Si and 0.3 Å for W", "note": "The lattice lengths are the unstrained crystal's, and the bare levels the strained film's.", "bare_work_function_eV": 4.65}, "fit": "3 cells of W₅Si₃(110) on 4 of Hf₃Si₂(100), with [1-1-3] along [01-2], in 101.8 Å² and 176 atoms; the film is strained by +3.0% and −1.3% in the plane and −0.6% along its normal", "values": {"work_of_separation_J_per_m2": 4.33, "shortest_distance_across_A": 2.41, "contact_potential_eV": 1.19}, "standard_errors": {"work_of_separation_J_per_m2": 0.01, "contact_potential_eV": 0.23, "shortest_distance_across_A": 0.01}, "definitions": {"work_of_separation_J_per_m2": "The energy to part the interface into two relaxed slabs, with the film still strained.", "shortest_distance_across_A": "The shortest distance between an atom of the substrate and one of the film.", "contact_potential_eV": "The film's work function less the substrate's, on the bare faces that join.", "standard_errors": "Rough allowances for tied endings, a field in a slab, charge in r²SCAN's bands or a semimetal's gap on the k-mesh. They aren't statistical, and leave out the method's own error."}, "search": ["the learned potential PET-MAD, with D3's dispersion, relaxed 72 placings of 9 pairs of endings, and has a work of separation of 4.53 J/m² for this one", "Hf₃Si₂ ends, before relaxing and in one cell of its face, in Hf, Si at 0.9 Å, Hf at 1.2 Å, Hf at 2.3 Å", "W₅Si₃ ends, before relaxing and in one cell of its face, in W₂Si, W₂ at 1.0 Å, W₂Si₂ at 2.4 Å"], "other_endings": ["in the same DFT with Hf₃Si₂ ending in Hf, Si at 0.3 Å, Hf at 1.2 Å, Si at 2.1 Å, which ranks 0.12 J/m² behind: contact potential +0.73 eV and work of separation 4.36 J/m², with a bare work function of 3.92 eV for Hf₃Si₂ and W–Si nearest across (its joined cell's furthest atom, of Si, moved 0.39 Å)", "in the same DFT with W₅Si₃ ending in Si, W₂Si at 1.0 Å, W₂ at 2.0 Å (the cut goes through a plane of Si₂, and leaves it partly filled, with Si), which ranks 0.31 J/m² behind: contact potential +1.49 eV and work of separation 4.13 J/m², with a bare work function of 4.95 eV for W₅Si₃ and Si–Si nearest across (its joined cell's furthest atom, of Si, moved 2.54 Å; less sure, for a rearranged joined cell and the start of a reaction or of mixing)", "another pair of endings ties with the first, in this ranking or in the potential's alone, so its values could have come first"], "bonding": "shortest distance across 2.41 Å (Si–Si, the film's atom first); contacts within 1.17 times their covalent radii and 0.7 Å of both atoms' shortest: Si–Si 2.9 per nm² at 2.41–2.58 Å, W–Si 5.9 per nm² at 2.52–2.97 Å, W–Hf 19.6 per nm² at 2.71–3.30 Å, Si–Hf 4.9 per nm² at 2.81–3.02 Å", "structure": {"cell_A": [[7.289, 6.986, 0.0], [-7.289, 6.986, 0.0], [0.0, 0.0, 40.32]], "symbols": "Si Hf Hf Si Hf Si Hf Hf Si Hf Si Hf Hf Si Hf Si Hf Hf Si Hf Si Hf Hf Si Hf Si Hf Hf Si Hf Si Hf Hf Si Hf Si Hf Hf Si Hf Si Hf Hf Si Hf Si Hf Hf Si Hf Si Hf Hf Si Hf Si Hf Hf Si Hf Si Hf Hf Si Hf Si Hf Hf Si Hf Si Hf Hf Si Hf Si Hf Hf Si Hf Si Si W W Si W W W W Si Si W W Si W W Si Si W W Si W W W W Si Si W W Si W W Si Si W W Si W W W W Si Si W W Si W W Si Si W W Si W W W W Si Si W W Si W W Si Si W W Si W W W W Si Si W W Si W W Si Si W W Si W W W W Si Si W W Si W W", "substrate_atoms": 80, "positions_from_the_learned_potential_A": [[-3.64, 9.71, 6.74], [-1.82, 11.58, 7.15], [-1.82, 8.23, 8.06], [3.64, 6.12, 8.39], [3.64, 3.49, 9.34], [-3.64, 7.85, 10.13], [5.47, 5.78, 10.5], [-1.82, 9.25, 11.58], [3.64, 4.36, 11.92], [-3.64, 6.99, 12.78], [-3.64, 9.62, 13.64], [-1.82, 11.69, 13.99], [-1.83, 8.19, 15.06], [3.65, 6.12, 15.36], [-3.65, 10.46, 16.29], [-3.64, 7.83, 17.16], [5.43, 5.76, 17.38], [-1.79, 9.17, 18.63], [3.64, 4.26, 18.89], [-3.65, 6.98, 19.84], [0.0, 2.73, 6.74], [1.82, 4.6, 7.15], [-5.47, 8.23, 8.06], [-0.0, 6.12, 8.39], [-0.0, 3.49, 9.34], [0.0, 0.86, 10.13], [1.82, 5.78, 10.5], [1.82, 2.26, 11.58], [-0.0, 4.36, 11.92], [0.0, 0.0, 12.78], [-0.0, 2.63, 13.64], [1.82, 4.7, 13.99], [-5.46, 8.19, 15.07], [-0.0, 6.12, 15.39], [0.02, 3.48, 16.26], [-0.03, 0.86, 17.1], [1.86, 5.76, 17.38], [1.79, 2.18, 18.64], [0.09, 4.29, 18.84], [7.14, 6.87, 19.65], [0.0, 9.71, 6.74], [1.82, 11.58, 7.15], [1.82, 8.23, 8.06], [-0.0, 13.11, 8.39], [-0.0, 10.48, 9.34], [0.0, 7.85, 10.13], [-5.47, 5.78, 10.5], [1.82, 9.25, 11.58], [-0.0, 11.34, 11.92], [0.0, 6.99, 12.78], [0.0, 9.62, 13.64], [1.82, 11.69, 13.99], [1.82, 8.21, 15.03], [0.0, 13.11, 15.39], [-0.02, 10.46, 16.26], [0.03, 7.85, 17.09], [-5.49, 5.76, 17.49], [1.86, 9.38, 18.48], [-0.08, 11.27, 18.83], [0.14, 6.88, 19.64], [3.65, 9.71, 6.74], [-1.82, 4.6, 7.15], [5.47, 8.23, 8.06], [-3.64, 6.12, 8.39], [3.64, 10.48, 9.34], [3.64, 7.85, 10.13], [-1.82, 5.78, 10.5], [-1.82, 2.26, 11.58], [-3.64, 4.36, 11.92], [3.64, 6.99, 12.78], [3.64, 9.62, 13.64], [-1.82, 4.7, 13.99], [5.47, 8.2, 15.03], [-3.64, 6.12, 15.42], [-3.65, 3.52, 16.28], [3.65, 7.87, 17.07], [-1.8, 5.76, 17.49], [-1.86, 2.39, 18.48], [-3.65, 4.46, 19.0], [3.64, 7.19, 19.72], [2.43, 6.88, 33.57], [0.0, 6.88, 33.58], [-1.21, 11.75, 32.48], [-1.21, 8.99, 32.48], [1.22, 10.37, 32.49], [1.22, 7.98, 31.55], [1.22, 12.76, 31.55], [-2.42, 10.37, 30.12], [0.0, 10.37, 30.12], [-1.21, 12.74, 30.17], [-1.21, 8.0, 30.17], [-6.07, 5.83, 28.82], [1.22, 7.91, 28.82], [1.22, 10.37, 27.89], [-1.21, 8.96, 27.79], [-1.21, 11.77, 27.79], [0.0, 6.87, 26.79], [2.43, 6.88, 26.79], [1.23, 11.78, 25.78], [1.18, 8.97, 25.82], [-1.2, 10.36, 25.7], [-1.26, 7.9, 24.72], [-1.18, 12.81, 24.78], [-0.0, 10.39, 23.4], [-2.42, 10.35, 23.46], [1.21, 12.72, 23.31], [1.14, 8.02, 23.5], [6.07, 5.91, 22.12], [-1.27, 7.95, 21.92], [-1.15, 10.5, 21.05], [1.26, 8.88, 21.21], [1.44, 11.7, 20.91], [-0.0, 13.86, 33.57], [4.86, 6.88, 33.58], [-3.64, 4.77, 32.48], [3.65, 8.99, 32.48], [-1.21, 3.38, 32.49], [6.08, 7.98, 31.55], [-1.21, 5.77, 31.55], [2.44, 10.37, 30.12], [-2.43, 3.38, 30.12], [-3.64, 5.75, 30.17], [3.65, 8.0, 30.17], [-1.21, 5.83, 28.82], [6.08, 7.91, 28.82], [-1.21, 3.38, 27.89], [3.65, 8.96, 27.79], [-3.64, 4.79, 27.79], [4.86, 6.87, 26.79], [0.0, 13.86, 26.79], [-1.22, 4.8, 25.78], [-1.18, 1.99, 25.82], [3.65, 10.39, 25.71], [3.65, 7.95, 24.86], [-3.64, 5.85, 24.77], [-2.42, 3.34, 23.43], [2.43, 10.32, 23.43], [-1.19, 5.74, 23.31], [6.16, 8.02, 23.5], [-3.64, 5.54, 22.14], [3.65, 7.83, 22.33], [3.65, 9.98, 20.93], [-1.25, 1.89, 21.21], [-1.43, 4.72, 20.91], [-2.43, 6.88, 33.57], [-4.86, 6.88, 33.58], [1.22, 4.77, 32.48], [1.22, 2.0, 32.48], [-3.64, 10.37, 32.49], [-3.64, 7.98, 31.55], [3.65, 5.77, 31.55], [0.01, 3.38, 30.12], [2.43, 3.38, 30.12], [1.22, 5.75, 30.17], [-6.07, 8.0, 30.17], [3.65, 5.83, 28.82], [-3.64, 7.91, 28.82], [-3.64, 10.37, 27.89], [1.22, 1.98, 27.79], [1.22, 4.79, 27.79], [-4.86, 6.87, 26.79], [-2.43, 6.88, 26.79], [3.65, 4.78, 25.86], [-3.64, 8.94, 25.75], [1.21, 3.37, 25.7], [-6.02, 7.91, 24.72], [1.19, 5.82, 24.78], [2.43, 3.37, 23.45], [0.01, 3.41, 23.4], [3.65, 5.7, 23.61], [-3.64, 7.97, 23.21], [1.24, 5.91, 22.11], [-6.02, 7.95, 21.92], [1.17, 3.52, 21.05], [-3.64, 9.45, 20.97], [3.66, 4.98, 21.29]], "relaxed_positions_A": [[-3.64, 9.71, 6.74], [-1.82, 11.58, 7.15], [-1.82, 8.23, 8.06], [3.64, 6.12, 8.39], [3.64, 3.49, 9.34], [-3.64, 7.85, 10.13], [5.47, 5.78, 10.5], [-1.82, 9.25, 11.58], [3.64, 4.36, 11.92], [-3.64, 6.99, 12.78], [-3.64, 9.62, 13.64], [-1.82, 11.69, 13.99], [-1.83, 8.19, 15.08], [3.64, 6.12, 15.39], [-3.65, 10.47, 16.3], [-3.64, 7.83, 17.19], [5.44, 5.77, 17.43], [-1.81, 9.19, 18.67], [3.64, 4.27, 18.89], [-3.64, 6.98, 19.86], [0.0, 2.73, 6.74], [1.82, 4.6, 7.15], [-5.47, 8.23, 8.06], [-0.0, 6.12, 8.39], [-0.0, 3.49, 9.34], [0.0, 0.86, 10.13], [1.82, 5.78, 10.5], [1.82, 2.26, 11.58], [0.0, 4.36, 11.92], [0.0, 0.0, 12.78], [0.0, 2.63, 13.64], [1.82, 4.7, 13.99], [-5.46, 8.19, 15.08], [-0.0, 6.12, 15.4], [0.01, 3.47, 16.27], [-0.02, 0.86, 17.13], [1.85, 5.77, 17.43], [1.8, 2.19, 18.67], [0.07, 4.28, 18.87], [7.21, 6.88, 19.68], [0.0, 9.71, 6.74], [1.82, 11.58, 7.15], [1.82, 8.23, 8.06], [-0.0, 13.11, 8.39], [-0.0, 10.48, 9.34], [0.0, 7.85, 10.13], [-5.47, 5.78, 10.5], [1.82, 9.25, 11.58], [0.0, 11.34, 11.92], [0.0, 6.99, 12.78], [0.0, 9.62, 13.64], [1.82, 11.69, 13.99], [1.82, 8.2, 15.05], [0.0, 13.1, 15.4], [-0.02, 10.46, 16.27], [0.02, 7.85, 17.13], [-5.49, 5.76, 17.51], [1.87, 9.38, 18.53], [-0.06, 11.26, 18.87], [0.08, 6.88, 19.68], [3.65, 9.71, 6.74], [-1.82, 4.6, 7.15], [5.47, 8.23, 8.06], [-3.64, 6.12, 8.39], [3.64, 10.48, 9.34], [3.64, 7.85, 10.13], [-1.82, 5.78, 10.5], [-1.82, 2.26, 11.58], [-3.64, 4.36, 11.92], [3.64, 6.99, 12.78], [3.64, 9.62, 13.64], [-1.82, 4.7, 13.99], [5.47, 8.2, 15.05], [-3.64, 6.12, 15.43], [-3.64, 3.51, 16.3], [3.64, 7.87, 17.11], [-1.8, 5.75, 17.51], [-1.87, 2.39, 18.53], [-3.64, 4.47, 19.01], [3.64, 7.17, 19.74], [2.43, 6.88, 33.61], [0.0, 6.89, 33.62], [-1.21, 11.76, 32.52], [-1.21, 8.99, 32.52], [1.22, 10.37, 32.53], [1.22, 7.98, 31.59], [1.22, 12.76, 31.59], [-2.42, 10.37, 30.16], [0.01, 10.37, 30.16], [-1.21, 12.74, 30.21], [-1.21, 8.0, 30.21], [-6.06, 5.84, 28.85], [1.22, 7.92, 28.86], [1.22, 10.37, 27.93], [-1.21, 8.97, 27.82], [-1.21, 11.78, 27.82], [0.01, 6.88, 26.83], [2.44, 6.88, 26.83], [1.23, 11.79, 25.79], [1.2, 8.99, 25.85], [-1.2, 10.35, 25.73], [-1.25, 7.89, 24.75], [-1.19, 12.8, 24.81], [-0.0, 10.39, 23.44], [-2.42, 10.36, 23.48], [1.21, 12.7, 23.33], [1.13, 8.01, 23.54], [6.06, 5.93, 22.12], [-1.29, 7.93, 21.98], [-1.11, 10.45, 21.08], [1.27, 8.84, 21.26], [1.42, 11.68, 20.95], [0.0, 13.87, 33.61], [4.86, 6.89, 33.62], [-3.64, 4.77, 32.52], [3.65, 8.99, 32.52], [-1.21, 3.39, 32.53], [6.08, 7.98, 31.59], [-1.21, 5.77, 31.59], [2.44, 10.37, 30.16], [-2.42, 3.39, 30.16], [-3.64, 5.75, 30.21], [3.65, 8.0, 30.21], [-1.21, 5.84, 28.85], [6.08, 7.92, 28.86], [-1.21, 3.39, 27.93], [3.65, 8.97, 27.82], [-3.64, 4.79, 27.82], [4.87, 6.88, 26.83], [0.01, 13.87, 26.83], [-1.21, 4.8, 25.79], [-1.18, 2.0, 25.85], [3.65, 10.39, 25.74], [3.65, 7.95, 24.89], [-3.64, 5.84, 24.8], [-2.43, 3.31, 23.44], [2.44, 10.3, 23.44], [-1.2, 5.72, 23.33], [6.17, 8.01, 23.54], [-3.64, 5.51, 22.18], [3.65, 7.83, 22.36], [3.65, 9.96, 20.9], [-1.26, 1.86, 21.26], [-1.41, 4.7, 20.95], [-2.43, 6.88, 33.61], [-4.86, 6.89, 33.62], [1.22, 4.77, 32.52], [1.22, 2.01, 32.52], [-3.64, 10.37, 32.53], [-3.64, 7.98, 31.59], [3.65, 5.77, 31.59], [0.01, 3.39, 30.16], [2.44, 3.39, 30.16], [1.22, 5.75, 30.21], [-6.07, 8.0, 30.21], [3.65, 5.84, 28.85], [-3.64, 7.92, 28.86], [-3.64, 10.37, 27.93], [1.22, 1.98, 27.82], [1.22, 4.79, 27.82], [-4.85, 6.88, 26.83], [-2.42, 6.88, 26.83], [3.65, 4.77, 25.89], [-3.64, 8.94, 25.75], [1.21, 3.36, 25.73], [-6.03, 7.89, 24.74], [1.2, 5.81, 24.81], [2.43, 3.38, 23.48], [0.01, 3.41, 23.44], [3.65, 5.69, 23.63], [-3.64, 7.96, 23.27], [1.25, 5.93, 22.11], [-5.99, 7.93, 21.98], [1.12, 3.46, 21.08], [-3.64, 9.42, 21.06], [3.66, 4.95, 21.31]], "largest_force_eV_per_A": 0.032}, "run_times": ["structure search with the learned potential PET-MAD and D3 (176 atoms): 490 s on 16 vCPUs (AMD EPYC).", "r²SCAN+rVV10 relaxation of a slab in our DFT code, 7 runs (80 to 176 atoms): 92 to 1,284 s each on 16 vCPUs (AMD EPYC).", "r²SCAN+rVV10 single point of a slab in our DFT code, 3 runs (176 atoms): 399 to 552 s each on 60 vCPUs (Intel Xeon).", "r²SCAN+rVV10 single point of a slab in our DFT code, 4 runs (80 to 96 atoms): 71 to 246 s each on 16 vCPUs (AMD EPYC, Intel Xeon)."]}